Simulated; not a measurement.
{"series": "A free film of HfO2, 6 layers of cations thick, with 4 in each, at its crystal's own lattice, with 2 × (H2O taken up) on each face of the cell, doped with 1 × (2 Gd for Hf and 1 O vacancy) in the cell", "what_changes": "the phase and its face", "about": "These values are gathered from the members' own records, and the series may have further members that aren't given here. A pair of members is compared in the methods that have both. The methods disagree on it if two put it in opposite orders, each by more than any stated margin, and it's otherwise too close to tell if one is within that margin. Signs are counted likewise. A percentage is null where the mean size is within the margin. Agreement between methods doesn't show that they're right.", "quantities": [{"quantity": "the segregation energy from the middle to the second layer, in eV for each atom of the first-named dopant", "methods_and_checks": ["Single points, in VASP unless another code is named, on r²SCAN+rVV10 structures that the learned potential PET-MAD searched, at 0 K with static nuclei. One-shot HSE06 is HSE06's energy and levels on r²SCAN+rVV10's orbitals, without self-consistency. Each member is in the lowest form that was found to keep its phase and its dopants' depth, and their sites in those needn't be alike. r²SCAN+rVV10's segregation energies, against 4 estimated from annealed surfaces (Y in ZrO2 and Al2O3, Ca in MgO and Mg in Al2O3): 143% off on average (our mark is 50%), and 3 are too large in size; 4 of 4 have the right sign. This missed our marks. Their trends across dopants, and the solution energies, are unchecked. A search with twice the effort, from another seed, found a lower form, by over 0.05 eV a cell, in 3 of 35 of the dopants' depths that keep their phase. The largest gain was 1.05 eV a cell, or 70% of their mean solution energy."], "members": [{"member": "monoclinic (P2₁/c), (-111)", "r²SCAN+rVV10": -0.273, "r²SCAN": -0.275, "PBEsol": -0.28, "LDA": -0.301, "one-shot HSE06": -0.27}, {"member": "tetragonal (P4₂/nmc), (101)", "note": "The film leaves its phase with the dopants in the top layer, so no value here counts from that. The undoped film may have such a lower form too, whether or not its own record has found one, so this doesn't show that the dopants cause it.", "r²SCAN+rVV10": 0.002, "r²SCAN": 0.016, "PBEsol": 0.034, "LDA": 0.068, "one-shot HSE06": 0.023}], "agreement": {"margin": 0.03, "all methods": {"on_each_member's_sign": {"agree": 1, "disagree": 0, "too_close_to_tell": 1}, "on_each_pair's_order": {"agree": 1, "disagree": 0}}, "r²SCAN against r²SCAN+rVV10": {"on_each_member's_sign": {"agree": 1, "disagree": 0, "too_close_to_tell": 1}, "on_each_pair's_order": {"agree": 1, "disagree": 0}, "mean_difference": 0.006, "mean_absolute_difference_as_percent_of_the_mean_size": 5.8, "mean_absolute_difference_in_changes_between_members_as_percent_of_their_mean_size": 5.8}, "PBEsol against r²SCAN+rVV10": {"on_each_member's_sign": {"agree": 1, "disagree": 0, "too_close_to_tell": 1}, "on_each_pair's_order": {"agree": 1, "disagree": 0}, "mean_difference": 0.0125, "mean_absolute_difference_as_percent_of_the_mean_size": 14.2, "mean_absolute_difference_in_changes_between_members_as_percent_of_their_mean_size": 14.2}, "LDA against r²SCAN+rVV10": {"on_each_member's_sign": {"agree": 1, "disagree": 0, "too_close_to_tell": 1}, "on_each_pair's_order": {"agree": 1, "disagree": 0}, "mean_difference": 0.019, "mean_absolute_difference_as_percent_of_the_mean_size": 34.2, "mean_absolute_difference_in_changes_between_members_as_percent_of_their_mean_size": 34.2}, "one-shot HSE06 against r²SCAN+rVV10": {"on_each_member's_sign": {"agree": 1, "disagree": 0, "too_close_to_tell": 1}, "on_each_pair's_order": {"agree": 1, "disagree": 0}, "mean_difference": 0.012, "mean_absolute_difference_as_percent_of_the_mean_size": 8.7, "mean_absolute_difference_in_changes_between_members_as_percent_of_their_mean_size": 6.5}}}, {"quantity": "the solution energy in the middle, against the dopants' and the host's own compounds, in eV for each atom of the first-named dopant", "methods_and_checks": ["Single points, in VASP unless another code is named, on r²SCAN+rVV10 structures that the learned potential PET-MAD searched, at 0 K with static nuclei. One-shot HSE06 is HSE06's energy and levels on r²SCAN+rVV10's orbitals, without self-consistency. Each member is in the lowest form that was found to keep its phase and its dopants' depth, and their sites in those needn't be alike. r²SCAN+rVV10's segregation energies, against 4 estimated from annealed surfaces (Y in ZrO2 and Al2O3, Ca in MgO and Mg in Al2O3): 143% off on average (our mark is 50%), and 3 are too large in size; 4 of 4 have the right sign. This missed our marks. Their trends across dopants, and the solution energies, are unchecked. A search with twice the effort, from another seed, found a lower form, by over 0.05 eV a cell, in 3 of 35 of the dopants' depths that keep their phase. The largest gain was 1.05 eV a cell, or 70% of their mean solution energy."], "members": [{"member": "monoclinic (P2₁/c), (-111)", "r²SCAN+rVV10": 0.811, "r²SCAN": 0.83, "PBEsol": 0.752, "LDA": 0.691, "one-shot HSE06": 0.798}, {"member": "tetragonal (P4₂/nmc), (101)", "note": "The film leaves its phase with the dopants in the top layer, so no value here counts from that. The undoped film may have such a lower form too, whether or not its own record has found one, so this doesn't show that the dopants cause it.", "r²SCAN+rVV10": -0.442, "r²SCAN": -0.429, "PBEsol": -0.467, "LDA": -0.549, "one-shot HSE06": -0.431}], "agreement": {"margin": 0.03, "all methods": {"on_each_member's_sign": {"agree": 2, "disagree": 0}, "on_each_pair's_order": {"agree": 1, "disagree": 0}}, "r²SCAN against r²SCAN+rVV10": {"on_each_member's_sign": {"agree": 2, "disagree": 0}, "on_each_pair's_order": {"agree": 1, "disagree": 0}, "mean_difference": 0.016, "mean_absolute_difference_as_percent_of_the_mean_size": 2.6, "mean_absolute_difference_in_changes_between_members_as_percent_of_their_mean_size": 0.5}, "PBEsol against r²SCAN+rVV10": {"on_each_member's_sign": {"agree": 2, "disagree": 0}, "on_each_pair's_order": {"agree": 1, "disagree": 0}, "mean_difference": -0.042, "mean_absolute_difference_as_percent_of_the_mean_size": 6.7, "mean_absolute_difference_in_changes_between_members_as_percent_of_their_mean_size": 2.7}, "LDA against r²SCAN+rVV10": {"on_each_member's_sign": {"agree": 2, "disagree": 0}, "on_each_pair's_order": {"agree": 1, "disagree": 0}, "mean_difference": -0.114, "mean_absolute_difference_as_percent_of_the_mean_size": 18.1, "mean_absolute_difference_in_changes_between_members_as_percent_of_their_mean_size": 1.0}, "one-shot HSE06 against r²SCAN+rVV10": {"on_each_member's_sign": {"agree": 2, "disagree": 0}, "on_each_pair's_order": {"agree": 1, "disagree": 0}, "mean_difference": -0.001, "mean_absolute_difference_as_percent_of_the_mean_size": 1.9, "mean_absolute_difference_in_changes_between_members_as_percent_of_their_mean_size": 1.9}}}]}